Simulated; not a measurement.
{"formula": "Cr6AlSi", "space_group": "Pm-3", "property": "magnetic moments under pressure", "method": {"name": "r²SCAN, from cells of slightly less and more volume with the shape and atoms relaxed, at 0 K", "program": "dft", "known_error": "In our tests of r²SCAN on three strongly magnetic metals, the net moment's fall with pressure was within 12% of the measured one in two of them, but three times too small in YFe₂, and in 29 crystals whose d ln m/d ln V was 1 or more, another meta-GGA found no magnetic order in half, and typically differed by a factor of two in the rest."}, "notes": ["r²SCAN can give V, Cr or Mn moments that are too large, or that the real metal lacks, and may then make it far too soft. In one test, on ten metals in which a third or more of the atoms were of those elements and had at least 1 μB, three bulk moduli were 24 to 43% below the measured ones, and the rest within 18%.", "The remaining notes are on the crystal's structure and ground state.", "r²SCAN puts the magnetic metals Cr, Fe and Co too low in energy beside many of their compounds, so one that has been made can seem unstable, most of all where that element is among its competing phases.", "r²SCAN can give a metal moments that are too large, or that the real one lacks, and can choose the wrong order."], "caution": "The crystal's structure or ground state is in some doubt; see the notes after the results.", "structure": {"cell": {"a": 4.63}, "sites": [["Cr", "6f", 0.2549, 0, 0.5], ["Al", "1a", 0, 0, 0], ["Si", "1b", 0.5, 0.5, 0.5]], "relaxed_in": "r²SCAN", "starting_structure": "a calculated one from the Alexandria database"}, "values": {"log_moment_slope_with_log_volume": 4.02, "hydrostatic_bulk_modulus_GPa": 83.5}, "ground_state": {"method": "r²SCAN", "program": "dft", "energy_above_hull_meV_per_atom": 101, "magnetic_order": "antiferromagnetic"}, "notes_on_the_results": {"notes": ["With 2% less and more volume (steps of 0.02 in ln V), and the shape and atoms relaxed, in the same magnetic order, the pressure changes by +1.67 and −1.67 GPa, which is a bulk modulus of 83.5 GPa.", "The integral of the spin density's size, which is 1.60 μB per atom, changes by −8.63% when squeezed and by +7.46% when stretched, so d ln m/d ln V is 4.02.", "The remaining notes are on the crystal's structure and ground state.", "In its magnetic order, a distortion strains the crystal by up to 1.0%, which is averaged out in the structure that is given."]}, "run_times": {"this_property": ["r²SCAN relaxation in a fixed cell, 5 runs (8 atoms, 896 k-points, spin-polarised): from 17 s (1 step) to 41 s (3 steps) on 16 vCPUs (AMD EPYC), summing to 2.3 min."]}}